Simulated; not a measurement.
{"title": "On NiCl₂(10-14), one Ni atom takes 1 CH₃COO in exchange for the surface's halide", "sort": "ligand exchange", "process": "A model of a step in thermal atomic layer etching. Materials and reagents are varied systematically, so this pair needn't be a known or workable etch.", "surface": "NiCl₂(10-14). The reacting atom is one of the top Ni atoms, chosen for its low coordination. It starts with 5 Cl as neighbours, of which no Cl is terminal.", "notation": "Each energy is that of its equation's right side less the left, so it's negative where energy is released. What isn't in square brackets is a gas.", "series": [{"series": "On chlorides, heavier halides and chlorinated surfaces, a metal atom takes 1 CH₃COO in exchange for the surface's halide", "what_changes": "the surface", "here": "NiCl₂(10-14)"}, {"series": "On the (10-14) face of a dichloride of the CdCl₂ type, a metal atom takes 1 CH₃COO in exchange for the surface's halide", "what_changes": "the compound", "here": "NiCl₂"}, {"series": "On NiCl₂(10-14), one Ni atom takes 1 of an anionic ligand in exchange for the surface's halide", "what_changes": "the ligand", "here": "CH₃COO"}, {"series": "On NiCl₂(10-14), one Ni atom takes one CH₃COO after another", "what_changes": "their number", "here": 1}], "method": {"slab": "The slab was cut from the crystal, at r²SCAN+rVV10's lattice, as a stoichiometric and nonpolar one whose ending the learned potential PET-MAD chose. Both its sides were relaxed in r²SCAN+rVV10 before its lowest atoms were held. Its ions start in high spin, all parallel. The searches for lower electronic states keep that order, and no Hubbard U is used. For this record DFT relaxed all but the 18 held atoms of the slab's 72 (Ni₂₄Cl₄₈), in a periodic cell of 12.48 by 12.48 Å at 112° (1.44 nm²) that is 27.5 Å high.", "dft": "Plane-wave PAW DFT in our DFT code, with a cutoff of 570 eV (around which the plane waves fade out), the Γ point alone, Gaussian smearing of 0.02 eV and a dipole correction. Each gas is one molecule in a box, at the same cutoff. Structures were converged on r²SCAN+rVV10's own forces, to 0.03 eV/Å unless a doubt says otherwise, by our optimiser, in which a learned potential only chooses the next point. Each energy is then a single point with a search for lower electronic states, magnetic ones included. The values in HSE06-D3(BJ), rev-vdW-DF2, RPBE and ωB97M-V are such single points on r²SCAN+rVV10's structures, and not those methods' own minima or saddles. RPBE has no dispersion term, so can put a state that dispersion binds, as it does a large adsorbed molecule, far too high.", "search": "Each changed surface was searched with the potential PET-MAD-S 1.6, learned from r²SCAN without spin, with D3(BJ) added, in 144 to 480 relaxations from random starts, short hot dynamics, ligands placed anew and hops of anions. That potential was shown Mg in place of Ni, and Zn for the reacting atom. The lowest forms were then annealed and ranked again by a second learned potential, for further starts. Only forms in which every ligand is whole and bonded to the reacting atom, and no other metal atom has moved by over 1.6 Å, were counted. Those counts include a deeper search, from new starts and with more moves of anions, for the surface without its Ni atom and 2 Cl. The vacancy was also searched without the limit on moves, which gained 0.1 eV at most. Molecules' shapes and spins were searched with the learned potential OrbMol-v2. DFT relaxed the lowest one or few of each, and its own lowest is given. A lower form may exist.", "crystal": "The bulk crystal is NiCl₂ in the space group R-3m, relaxed in r²SCAN+rVV10, with a 7×7×7 mesh of k-points. It starts as a ferromagnet, and its largest moment in μB ends at 1.7 in HSE06-D3(BJ), 1.5 in RPBE, 1.4 in rev-vdW-DF2, 1.6 in r²SCAN+rVV10 and 1.7 in ωB97M-V."}, "known_errors": ["This sort missed our check against the temperatures at which chlorosilanes and TiCl₄ begin to etch fluoride powders, which tests only an order. Over 17 cases, the energy of an atom's whole removal from one flat face in r²SCAN+rVV10 put 28 of 38 like pairs (74%) in the measured order, where the mark was 75% and chance gives 50%. Those cases rest on seven slabs, and no other ligand or sort of surface was tested.", "A search with twice the effort and another seed led DFT to a form of one of the changed surfaces over 0.1 eV lower in 11 of 46 repeated cases (by up to 1.33 eV). Those repeats were made without any deeper search. On halides, slabs with 1.5 to 2.1 times the atoms changed 12 cases' energies by 0.076 eV on average (2.1% of their mean size), and by at most 0.22. VASP, on the same structures and where it found the same total moments, changed 26 cases' energies by 0.035 eV on average (1.3% of their mean size), and by at most 0.18. A finer k-mesh changed 24 cases' energies by 0.007 eV on average (0.2% of their mean size), and by at most 0.08.", "With two or more ligands on the atom, one search alone can miss a far lower form. ", "Molecules and crystals passed our check of the changes between like cases, against measured or tabulated enthalpies, which include the vibrations that these energies lack. r²SCAN+rVV10's mean errors, with their shares of the enthalpies' mean size, were 0.17 eV (5%) for 19 sublimations of halides, 0.10 eV (9%) for 13 gaseous dimers and adducts, 0.31 eV (33%) for 9 gas reactions that each exchange two to four F for Cl (half of it from InF₃ alone) and 0.33 eV (35%) for 4 reactions that form gaseous acetylacetonates. In the first two groups its values mostly lie above the enthalpies. On r²SCAN+rVV10's structures the four shares were 4, 8, 50 and 52% in HSE06-D3(BJ); 11, 10, 39 and 46% in rev-vdW-DF2; 43, 42, 41 and 53% in RPBE; 4, 5, 35 and 24% in ωB97M-V.", "Energies are electronic ones, extrapolated to no smearing, with no zero-point, thermal or entropy terms and no spin–orbit coupling. They hold for this slab and coverage, and the slab's size wasn't varied for this case.", "These are differences between minima. No barrier was calculated, nor any decomposition of the ligands, and each gas is the one written molecule, though some would condense or form larger ones."], "values": [{"quantity": "energy to take up the last ligand from its acid", "definition": "[the starting surface] + CH₃COOH → [the surface with 1 CH₃COO on its Ni atom and 1 Cl fewer] + HCl", "eV": {"r²SCAN+rVV10": 0.25, "HSE06-D3(BJ)": 0.38, "rev-vdW-DF2": 0.36, "RPBE": 0.63, "ωB97M-V": 0.22}, "agreement": "The 4 methods with dispersion agree on the sign, and span 0.16 eV, or 64% of r²SCAN+rVV10's value. RPBE, without dispersion, has the same sign as r²SCAN+rVV10."}, {"quantity": "energy for the atom to leave with its ligands", "definition": "[the surface with 1 CH₃COO on its Ni atom and 1 Cl fewer] → [the surface without its Ni atom and 2 Cl] + NiCl(CH₃COO)", "eV": {"r²SCAN+rVV10": 3.31, "HSE06-D3(BJ)": 3.1, "rev-vdW-DF2": 2.71, "RPBE": 1.15, "ωB97M-V": 3.35}, "agreement": "The 4 methods with dispersion agree on the sign, and span 0.64 eV, or 19% of r²SCAN+rVV10's value. RPBE, without dispersion, has the same sign as r²SCAN+rVV10."}, {"quantity": "energy for the atom to leave as its plain halide", "definition": "[the starting surface] → [the surface without its Ni atom and 2 Cl] + NiCl₂", "eV": {"r²SCAN+rVV10": 3.42, "HSE06-D3(BJ)": 3.31, "rev-vdW-DF2": 2.75, "RPBE": 1.39, "ωB97M-V": 3.47}, "agreement": "The 4 methods with dispersion agree on the sign, and span 0.72 eV, or 21% of r²SCAN+rVV10's value. RPBE, without dispersion, has the same sign as r²SCAN+rVV10."}, {"quantity": "energy of the whole removal from this site", "definition": "[the starting surface] + CH₃COOH → [the surface without its Ni atom and 2 Cl] + NiCl(CH₃COO) + HCl", "eV": {"r²SCAN+rVV10": 3.56, "HSE06-D3(BJ)": 3.48, "rev-vdW-DF2": 3.08, "RPBE": 1.78, "ωB97M-V": 3.57}, "agreement": "The 4 methods with dispersion agree on the sign, and span 0.49 eV, or 14% of r²SCAN+rVV10's value. RPBE, without dispersion, has the same sign as r²SCAN+rVV10."}, {"quantity": "energy of the whole removal from the bulk crystal", "definition": "[one Ni atom's share of the bulk crystal] + CH₃COOH → NiCl(CH₃COO) + HCl", "eV": {"r²SCAN+rVV10": 2.75, "HSE06-D3(BJ)": 2.73, "rev-vdW-DF2": 2.36, "RPBE": 1.28, "ωB97M-V": 2.73}, "agreement": "The 4 methods with dispersion agree on the sign, and span 0.39 eV, or 14% of r²SCAN+rVV10's value. RPBE, without dispersion, has the same sign as r²SCAN+rVV10."}], "states": {"about": "All of these are r²SCAN+rVV10's, unless a key names another method. An atom's number is its place in the cell, and a bonded neighbour is any atom within about 1.3 times the sum of the covalent radii. Atoms' moments are Hirshfeld's. A slab's gap and edges are those of the whole thin slab at its k-points, surface states and underside included, so they aren't the material's own. Where a molecule has no bound empty level, its LUMO is a state of its box. The dipole is the whole cell's, and is positive where its positive end is on top. Numbers differ from state to state. Positions are those of the reacting atom, its ligands and their bonded neighbours, or of the atoms around a vacancy, with the vacuum along +z.", "each": [{"state": "the starting surface", "formula": "Ni₂₄Cl₄₈", "bonded_neighbours_Å": {"Ni23": "Cl61 2.30, Cl66 2.30, Cl48 2.32, Cl58 2.41, Cl57 2.41"}, "bonds_that_tie_it_to_the_surface_Å": {"Ni23": [2.3, 2.3, 2.32, 2.41, 2.41]}, "bader_charges_e": {"Ni23": 1.11}, "moments_muB": {"cell": 48.0, "Ni23": 1.62, "sizes on the other Ni": "1.59 to 1.62"}, "gap_eV": {"r²SCAN+rVV10": 1.77, "HSE06-D3(BJ)": 3.66}, "band_edges_from_the_vacuum_eV": {"r²SCAN+rVV10": {"highest_filled": -6.74, "lowest_empty": -4.97}, "HSE06-D3(BJ)": {"highest_filled": -7.54, "lowest_empty": -3.88}}, "dipole_e_Å": 0.0, "positions_Å": "Ni23 9.66 1.98 13.49; Cl48 9.74 2.10 11.17; Cl57 9.17 4.34 13.56; Cl58 12.03 2.41 13.56; Cl61 10.26 -0.20 13.86; Cl66 7.41 1.73 13.87"}, {"state": "the surface with 1 CH₃COO on its Ni atom and 1 Cl fewer", "formula": "Ni₂₄C₂H₃O₂Cl₄₇", "other_starts_relaxed_by_dft_lie_higher_by_eV": [0.0, 0.0, 0.09, 0.37], "bonded_neighbours_Å": {"Ni23": "O72 2.05, Cl65 2.30, Cl48 2.31, Cl58 2.38, Cl57 2.39"}, "bonds_that_tie_it_to_the_surface_Å": {"Ni23": [2.3, 2.31, 2.38, 2.39]}, "ligands'_bonds_to_metal_atoms_Å": ["CH₃COO: O72–Ni23 2.05, O72–Ni24 2.17, O75–Ni24 2.03"], "rise_from_its_starting_place_Å": -0.01, "bader_charges_e": {"Ni23": 1.16, "O72": -1.22, "O75": -1.19, "sum over the ligands": -0.63}, "moments_muB": {"cell": 48.0, "Ni23": 1.64, "sizes on the other Ni": "1.59 to 1.62"}, "gap_eV": {"r²SCAN+rVV10": 1.64, "HSE06-D3(BJ)": 3.52}, "band_edges_from_the_vacuum_eV": {"r²SCAN+rVV10": {"highest_filled": -6.51, "lowest_empty": -4.87}, "HSE06-D3(BJ)": {"highest_filled": -7.33, "lowest_empty": -3.81}}, "dipole_e_Å": 0.2, "positions_Å": "Ni23 9.69 2.03 13.47; Ni24 12.49 0.09 13.58; Cl48 9.74 2.08 11.17; Cl57 9.16 4.36 13.54; Cl58 12.02 2.49 13.55; Cl65 7.45 1.72 13.87; O72 10.35 0.13 13.88; C73 10.62 -0.08 15.14; C74 9.52 -0.35 16.10; O75 11.82 -0.08 15.49; H76 9.89 -0.39 17.12; H77 9.07 -1.31 15.83; H78 8.73 0.39 15.99"}, {"state": "CH₃COOH", "formula": "C₂H₄O₂", "bonded_neighbours_Å": {"H1": "O2 0.97"}, "bader_charges_e": {"H1": 0.59, "O5": -1.23}}, {"state": "HCl", "formula": "HCl", "bonded_neighbours_Å": {"H1": "Cl2 1.28"}, "bader_charges_e": {"H1": 0.29, "Cl2": -0.29}}, {"state": "the surface without its Ni atom and 2 Cl", "formula": "Ni₂₃Cl₄₆", "other_starts_relaxed_by_dft_lie_higher_by_eV": [0.0, 1.11], "bonded_neighbours_Å": {"Cl47": "Ni19 2.32, Ni16 2.32", "Cl57": "Ni23 2.20, Ni19 2.41", "Cl56": "Ni22 2.20, Ni16 2.41", "Ni23": "Cl57 2.20, Cl59 2.24, Cl60 2.29, Cl58 2.30", "Ni22": "Cl56 2.20, Cl63 2.24, Cl54 2.29, Cl45 2.29", "Cl59": "Ni23 2.24, Ni17 2.34", "Ni21": "Cl52 2.36, Cl53 2.37, Cl55 2.38, Cl58 2.40, Cl33 2.40, Cl60 2.44", "Ni17": "Cl61 2.29, Cl33 2.32, Cl59 2.34, Cl48 2.39, Cl60 2.41"}, "moments_muB": {"cell": 46.0, "sizes on the other Ni": "1.59 to 1.64"}, "gap_eV": {"r²SCAN+rVV10": 1.41, "HSE06-D3(BJ)": 3.27}, "dipole_e_Å": 0.2, "positions_Å": "Ni17 15.47 -1.84 13.50; Ni21 15.00 0.59 11.11; Ni22 6.77 4.25 13.47; Ni23 12.85 0.17 13.47; Cl47 9.73 2.09 11.12; Cl56 8.97 4.28 13.61; Cl57 12.05 2.21 13.61; Cl59 13.18 -2.00 13.97"}, {"state": "NiCl(CH₃COO)", "formula": "NiC₂H₃O₂Cl", "other_starts_relaxed_by_dft_lie_higher_by_eV": [0.21], "bonded_neighbours_Å": {"Ni1": "O3 1.92, O6 2.00, Cl2 2.06, C4 2.30"}, "bader_charges_e": {"Ni1": 1.12, "Cl2": -0.55, "O3": -1.19, "O6": -1.19}, "moments_muB": {"molecule": 2.0, "Ni1": 1.61, "Cl2": 0.18, "O6": 0.11}, "homo_lumo_gap_eV": {"r²SCAN+rVV10": 1.81, "HSE06-D3(BJ)": 3.95}, "positions_Å": "Ni1 9.40 10.09 8.09; Cl2 10.82 11.43 8.76; O3 8.34 9.01 6.91; C4 8.00 8.27 7.91; C5 7.09 7.11 7.72; O6 8.47 8.59 9.04; H7 6.16 7.46 7.27; H8 7.55 6.42 7.02; H9 6.89 6.62 8.67"}, {"state": "NiCl₂", "formula": "NiCl₂", "bonded_neighbours_Å": {"Ni1": "Cl3 2.04, Cl2 2.04"}, "bader_charges_e": {"Ni1": 0.99, "Cl3": -0.49}, "moments_muB": {"molecule": 2.0, "Ni1": 1.55, "Cl2": 0.22, "Cl3": 0.22}}]}, "run_times": ["r²SCAN+rVV10 relaxation in our DFT code, with the learned potential PET-MAD choosing the steps, 12 runs (69 to 78 atoms): 149 to 631 s each on 16 vCPUs (AMD EPYC, Intel Xeon).", "r²SCAN+rVV10 single point in our DFT code, with a search for lower electronic states, 12 runs (69 to 78 atoms): 85 to 290 s each on 16 vCPUs (AMD EPYC, Intel Xeon, Intel Xeon 6975P-C).", "search for low forms with the learned potential PET-MAD and D3(BJ), 3 runs (69 to 78 atoms): 631 to 751 s each on 16 vCPUs (AMD EPYC, Intel Xeon).", "search for low forms with the learned potential PET-MAD and D3(BJ), 3 runs (69 to 72 atoms): 618 to 865 s each on 32 vCPUs (AMD EPYC, Intel Xeon).", "rev-vdW-DF2 single point in our DFT code, with a search for lower electronic states, 4 runs (69 to 78 atoms): 80 to 264 s each on 16 vCPUs (AMD EPYC, Intel Xeon).", "RPBE single point in our DFT code, with a search for lower electronic states, 4 runs (69 to 78 atoms): 42 to 139 s each on 16 vCPUs (AMD EPYC, Intel Xeon).", "HSE06-D3(BJ) single point in our DFT code, with a search for lower electronic states, 3 runs (69 to 72 atoms): 21 to 25 s each on one H200.", "ωB97M-V single point in our DFT code, with a search for lower electronic states, 3 runs (69 to 72 atoms): 49 to 63 s each on one H200.", "anneals by molecular dynamics, and relaxations with a learned potential, and not DFT, 3 runs (69 to 78 atoms): 103 to 121 s each on one shared H100.", "HSE06-D3(BJ) single point in our DFT code, with a search for lower electronic states (78 atoms): 27 s on one H100.", "ωB97M-V single point in our DFT code, with a search for lower electronic states (78 atoms): 46 s on one H100.", "search for a molecule's low forms with the learned potential OrbMol-v2, 4 runs (2 to 9 atoms): 9 to 28 s each on 8 vCPUs (AMD EPYC, Intel Xeon).", "r²SCAN+rVV10 relaxation of a molecule in our DFT code, with the learned potential OrbMol-v2 choosing the steps, 5 runs (2 to 9 atoms): 13 to 325 s each on 16 vCPUs (AMD EPYC, Intel Xeon).", "r²SCAN+rVV10 single point of a molecule in our DFT code, with a search for lower electronic states, 4 runs (2 to 9 atoms): 37 to 331 s each on 8 vCPUs (AMD EPYC, AMD EPYC 9755).", "rev-vdW-DF2 single point of a molecule in our DFT code, with a search for lower electronic states, 3 runs (2 to 8 atoms): 21 to 54 s each on 8 vCPUs (AMD EPYC).", "RPBE single point of a molecule in our DFT code, with a search for lower electronic states, 3 runs (2 to 8 atoms): 9 to 25 s each on 8 vCPUs (AMD EPYC).", "HSE06-D3(BJ) single point of a molecule in our DFT code, with a search for lower electronic states, 2 runs (2 to 8 atoms): 17 to 28 s each on 8 vCPUs (AMD EPYC).", "ωB97M-V single point of a molecule in our DFT code, with a search for lower electronic states, 2 runs (2 to 8 atoms): 60 to 117 s each on 8 vCPUs (AMD EPYC).", "r²SCAN+rVV10 single point of a molecule in our DFT code, with a search for lower electronic states (9 atoms): 81 s on 16 vCPUs (AMD EPYC).", "rev-vdW-DF2 single point of a molecule in our DFT code, with a search for lower electronic states (9 atoms): 55 s on 16 vCPUs (AMD EPYC).", "RPBE single point of a molecule in our DFT code, with a search for lower electronic states (9 atoms): 105 s on 16 vCPUs (Intel Xeon).", "HSE06-D3(BJ) single point of a molecule in our DFT code, with a search for lower electronic states (9 atoms): 14 s on one H100.", "ωB97M-V single point of a molecule in our DFT code, with a search for lower electronic states (9 atoms): 28 s on one H100.", "HSE06-D3(BJ) single point of a molecule in our DFT code, with a search for lower electronic states (3 atoms): 13 s on one H200.", "ωB97M-V single point of a molecule in our DFT code, with a search for lower electronic states (3 atoms): 22 s on one H200.", "r²SCAN+rVV10 single point of the bulk crystal in our DFT code, with a search for lower electronic states (3 atoms): 4 s on 16 vCPUs (AMD EPYC).", "rev-vdW-DF2 single point of the bulk crystal in our DFT code, with a search for lower electronic states (3 atoms): 5 s on 16 vCPUs (AMD EPYC).", "RPBE single point of the bulk crystal in our DFT code, with a search for lower electronic states (3 atoms): 4 s on 16 vCPUs (AMD EPYC).", "HSE06-D3(BJ) single point of the bulk crystal in our DFT code, with a search for lower electronic states (3 atoms): 46 s on 16 vCPUs (AMD EPYC).", "ωB97M-V single point of the bulk crystal in our DFT code, with a search for lower electronic states (3 atoms): 14 s on one H200."]}